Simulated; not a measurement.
{"property": "energy of a planar fault", "host": "BeO", "host_structure": "wurtzite", "fault": "inversion domain boundary of the type IDB* on (1 0 -1 0)", "condition": "+3% of normal strain", "series": ["The inversion domain boundary of the type IDB* on (1 0 -1 0) in wurtzite BeO, by normal strain"], "definition": "The energy is the excess over the perfect crystal, for each unit of the fault's area. The two elements change places across the boundary, and one side is shifted by c/2, so that as built no like atoms bond. The strain lies along the normal, with the plane's lattice held, and the crystal free to shear. Every functional's energy is at r²SCAN's constant normal stress, and counts the work done against that, which is most of the strain's effect, so their agreement on it says little.", "method": "r²SCAN, with plane waves and PAW, in a periodic cell of 104 atoms with no vacuum, and two boundaries in its 62 Å. Its structure was searched for in the unstrained neutral crystal. The learned potential PET-MAD relaxed 4 shaken starts, and 4 in cells doubled in the plane. r²SCAN relaxed the ideal structure, the potential's lowest and a shake of the best, with the atoms and the cell's third vector free. No atom was added or removed. The best was then shaken and relaxed again with the normal strain, so a quite different form that this favours would be missed. The plane waves faded out smoothly about a cutoff of 540 eV, with Gaussian smearing of 0.01 eV, and energies are taken to zero width. It was relaxed on 10×6×1 k-points, and its energy is on 17×11×1. The DFT code's search for lower electronic states ran on each final structure, and included magnetic ones. HSE06, PBEsol and LDA repeated it as single points on r²SCAN's structures, at 510, 510 and 510 eV. The structures were scaled by 1.000 for PBEsol and 0.990 for LDA, which brings the pure host to that functional's own volume. HSE06 took the coarser mesh, and its energies add r²SCAN's change from that to the finer one. TASK gave band edges alone. There is no spin–orbit coupling, and no vibration or temperature. Neighbours are listed out to 2.00 Å, or to 1.22 times the nearest one's distance if that is more.", "known_errors": "Boundaries of this sort haven't been checked against measurements. Cells half as long again moved 14 faults' energies by 1.2 mJ/m² (0.5%) on average, and at most by 9 (2.5%). A search with about three times the starts changed none of 19 boundaries drawn at random. The effect of strain or of carriers hasn't been checked against measurements.", "fault_energy_mJ_per_m2": {"r2SCAN": 182, "HSE06": 163, "PBEsol": 187, "LDA": 214}, "agreement": "The methods agree on the sign. They span 51, or 27% of their mean size.", "band_edges": {"about": "These are one-electron levels of the repeated cell, with no exciton. Each shift is from the perfect crystal's edge, aligned by the atoms' potentials midway between faults, and a narrowing over the gap means that the bands overlap. r²SCAN looked for the edges at the crystal's valleys and along lines of the plane's zone, and the other functionals took its best k-points, which are in the cell's first two reciprocal vectors. A share is a level's within 4 Å of a fault's middle, where 23% of the atoms lie. A level that the fault binds weakly or repels depends on the faults' spacing. A shift away from the gap comes from the repetition, and a lone fault has none. Against 12 measured falls of an exciton's energy at stacking faults, HSE06's narrowing had a median error of 23% (0.03 eV). It was within 15% for six of seven faults in 4H-SiC and 78% too large for the (4,1) fault, and 31 to 52% too small in GaN, ZnO and GaAs. Other boundaries' levels weren't checked. Cells half as long again moved five narrowings by 0.02 eV (14%) on average, and more than doubled 3C-SiC's, which is polar.", "HSE06": {"perfect_gap_eV": 9.187, "narrowing_eV": 0.036, "last_filled_level": {"shift_eV": 0.024, "share_near_a_fault": 0.53, "k_in_the_plane": [0.0, 0.0]}, "first_empty_level": {"shift_eV": -0.012, "share_near_a_fault": 0.27, "k_in_the_plane": [0.0, 0.0]}}, "r2SCAN": {"perfect_gap_eV": 8.18, "narrowing_eV": 0.041, "last_filled_level": {"shift_eV": 0.027, "share_near_a_fault": 0.57, "k_in_the_plane": [0.0, 0.0]}, "first_empty_level": {"shift_eV": -0.013, "share_near_a_fault": 0.28, "k_in_the_plane": [0.0, 0.0]}}, "TASK": {"perfect_gap_eV": 9.551, "narrowing_eV": 0.031, "last_filled_level": {"shift_eV": 0.026, "share_near_a_fault": 0.57, "k_in_the_plane": [0.0, 0.0]}, "first_empty_level": {"shift_eV": -0.005, "share_near_a_fault": 0.25, "k_in_the_plane": [0.0, 0.0]}}, "agreement_on_the_narrowing": "The methods agree on the sign. They span 0.01, or 28% of their mean size."}, "at_the_fault_r2SCAN": {"energy_for_each_cell_of_the_plane_meV": 133.7, "area_of_that_cell_ang2": 11.76, "on_the_coarser_mesh_mJ_per_m2": 182, "expansion_along_the_normal_ang": 0.031, "nearest_inequivalent_atoms": [{"element": "O", "height_ang": -4.02, "neighbours_ang": "3 Be at 1.656, 1 Be at 1.678", "bader_charge_e": -1.76}, {"element": "Be", "height_ang": -4.01, "neighbours_ang": "3 O at 1.656, 1 O at 1.678", "bader_charge_e": 1.76}, {"element": "Be", "height_ang": -3.22, "neighbours_ang": "3 O at 1.654, 1 O at 1.687", "bader_charge_e": 1.76}, {"element": "O", "height_ang": -3.21, "neighbours_ang": "3 Be at 1.654, 1 Be at 1.689", "bader_charge_e": -1.76}, {"element": "O", "height_ang": -1.62, "neighbours_ang": "2 Be at 1.641, 1 Be at 1.650, 1 Be at 1.687", "bader_charge_e": -1.76}, {"element": "Be", "height_ang": -1.6, "neighbours_ang": "2 O at 1.641, 1 O at 1.650, 1 O at 1.689", "bader_charge_e": 1.76}, {"element": "Be", "height_ang": -0.84, "neighbours_ang": "2 O at 1.641, 1 O at 1.663, 1 O at 1.678", "bader_charge_e": 1.76}, {"element": "O", "height_ang": -0.83, "neighbours_ang": "2 Be at 1.641, 1 Be at 1.663, 1 Be at 1.678", "bader_charge_e": -1.76}]}, "perfect_crystal_r2SCAN": {"space_group": "P6_3mc (186)", "unstrained_cell_to_which_the_indices_refer": {"a_ang": 2.691, "b_ang": 2.691, "c_ang": 4.371, "alpha": 90.0, "beta": 90.0, "gamma": 120.0}, "bulk_modulus_at_fixed_shape_and_sites_GPa": 225, "unstrained_gap_eV": 8.56, "stress_xx_yy_zz_GPa_tension_positive": [3.2, 2.6, 12.9], "atoms": [{"element": "O", "neighbours_ang": "3 Be at 1.657, 1 Be at 1.676", "bader_charge_e": -1.76}, {"element": "Be", "neighbours_ang": "3 O at 1.657, 1 O at 1.676", "bader_charge_e": 1.76}]}, "structure_r2SCAN": {"space_group": "Pnnm (58)", "cell_ang": [[2.691, 0.0, 0.0], [0.0, 4.371, 0.0], [0.0, 0.0, 62.468]], "atoms_ang": ["Be -0.002 -0.076 0.770", "O -0.002 2.639 0.760", "Be 1.344 2.110 1.570", "O 1.344 0.454 1.580", "Be 1.344 -0.076 3.170", "O 1.344 2.639 3.160", "Be -0.002 2.110 3.970", "O -0.002 0.454 3.980", "Be -0.002 -0.075 5.570", "O -0.002 2.639 5.561", "Be 1.344 2.110 6.370", "O 1.344 0.454 6.380", "Be 1.344 -0.075 7.971", "O 1.344 2.639 7.961", "Be -0.002 2.109 8.770", "O -0.002 0.454 8.780", "Be -0.002 -0.074 10.373", "O -0.002 2.639 10.362", "Be 1.344 2.107 11.166", "O 1.344 0.454 11.179", "Be 1.344 -0.077 12.783", "O 1.344 2.644 12.766", "Be -0.002 2.116 13.543", "O -0.002 0.452 13.559", "O -0.002 2.272 15.214", "Be -0.002 0.609 15.230", "O 1.344 0.081 16.007", "Be 1.344 2.802 15.990", "O 1.344 2.270 17.594", "Be 1.344 0.617 17.607", "O -0.002 0.086 18.411", "Be -0.002 2.799 18.400", "O -0.002 2.271 19.993", "Be -0.002 0.615 20.003", "O 1.344 0.085 20.812", "Be 1.344 2.800 20.802", "O 1.344 2.271 22.393", "Be 1.344 0.615 22.403", "O -0.002 0.085 23.212", "Be -0.002 2.800 23.202", "O -0.002 2.271 24.793", "Be -0.002 0.615 24.803", "O 1.344 0.085 25.613", "Be 1.344 2.800 25.603", "O 1.344 2.271 27.193", "Be 1.344 0.615 27.203", "O -0.002 0.085 28.013", "Be -0.002 2.800 28.003", "O -0.002 2.271 29.594", "Be -0.002 0.615 29.604", "O 1.344 0.085 30.413", "Be 1.344 2.800 30.403", "O 1.344 2.271 31.994", "Be 1.344 0.615 32.004", "O -0.002 0.085 32.814", "Be -0.002 2.800 32.804", "O -0.002 2.271 34.394", "Be -0.002 0.615 34.404", "O 1.344 0.085 35.214", "Be 1.344 2.800 35.204", "O 1.344 2.271 36.795", "Be 1.344 0.615 36.804", "O -0.002 0.085 37.614", "Be -0.002 2.800 37.604", "O -0.002 2.271 39.195", "Be -0.002 0.614 39.205", "O 1.344 0.085 40.014", "Be 1.344 2.801 40.004", "O 1.344 2.271 41.596", "Be 1.344 0.613 41.607", "O -0.002 0.085 42.413", "Be -0.002 2.803 42.400", "O -0.002 2.266 44.000", "Be -0.002 0.616 44.017", "O 1.344 0.087 44.793", "Be 1.344 2.794 44.777", "Be 1.344 -0.070 46.464", "O 1.344 2.638 46.448", "Be -0.002 2.108 47.224", "O -0.002 0.459 47.241", "Be -0.002 -0.078 48.841", "O -0.002 2.639 48.828", "Be 1.344 2.111 49.634", "O 1.344 0.454 49.645", "Be 1.344 -0.076 51.237", "O 1.344 2.639 51.227", "Be -0.002 2.110 52.036", "O -0.002 0.454 52.046", "Be -0.002 -0.076 53.637", "O -0.002 2.639 53.627", "Be 1.344 2.110 54.436", "O 1.344 0.454 54.446", "Be 1.344 -0.076 56.037", "O 1.344 2.639 56.027", "Be -0.002 2.110 56.837", "O -0.002 0.454 56.847", "Be -0.002 -0.076 58.437", "O -0.002 2.639 58.427", "Be 1.344 2.110 59.237", "O 1.344 0.454 59.247", "Be 1.344 -0.076 60.837", "O 1.344 2.639 60.828", "Be -0.002 2.110 61.637", "O -0.002 0.454 61.647"]}, "run_times": ["r²SCAN relaxation of the perfect crystal, in the DFT code (4 atoms): 10 s on 8 vCPUs (AMD EPYC).", "a search of a boundary's structures on the learned potential PET-MAD (104 atoms): 122 s on 16 vCPUs (AMD EPYC).", "r²SCAN relaxation of a fault, with single points of it and of the perfect crystal, in the DFT code (104 atoms): 1,794 s on 16 vCPUs (Intel Xeon).", "r²SCAN relaxation of a fault under its strain or carriers, with single points of it and of the perfect crystal, in the DFT code (104 atoms): 1,116 s on 16 vCPUs (AMD EPYC).", "HSE06 single points on r²SCAN's structures, in the DFT code (104 atoms): 795 s on 32 vCPUs (Intel Xeon).", "PBEsol search for the perfect crystal's volume, in the DFT code (4 atoms): 4 s on 8 vCPUs (AMD EPYC).", "PBEsol single points on r²SCAN's structures, in the DFT code, 2 runs (104 atoms): 76 to 332 s each on 16 vCPUs (Intel Xeon).", "LDA search for the perfect crystal's volume, in the DFT code (4 atoms): 4 s on 8 vCPUs (AMD EPYC).", "LDA single points on r²SCAN's structures, in the DFT code, 2 runs (104 atoms): 172 to 246 s each on 16 vCPUs (AMD EPYC, Intel Xeon).", "TASK single points on r²SCAN's structures, in the DFT code, 2 runs (104 atoms): 73 to 139 s each on 16 vCPUs (AMD EPYC)."]}